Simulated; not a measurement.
{"formula": "K(IF5)2(HF2)", "space_group": "I4/mcm", "property": "relaxed structure and formation energy", "method": {"name": "r²SCAN", "program": "our DFT code", "known_error": "On oxides and halides in our tests, it missed measured formation enthalpies by 0.07 eV per atom and volumes by 1% on average. Its competing phases and elements may have used one too. Put on one zero, their energies agreed within 0.13 meV per atom in nine of ten, but about one magnetic run in fifty ended in another state."}, "notes": ["A learned potential took the relaxation's first steps, and DFT finished it. No distortion of lower symmetry was looked for, except any that an order of spins or orbitals brings, so the crystal may be unstable against one.", "The values with spin–orbit coupling rest on a further run, with no atom moved. All the others leave it out. In our tests on six compounds, our DFT code and VASP differed by 0.01 eV per atom on average in the coupling's effect on the formation energy.", "The hull is built from a list of measured and predicted phases of these elements, in the same method. Most of those were relaxed by a learned potential and then loosely by DFT, which in a few left the potential's cell as it was.", "A label such as F1 counts that element's sites, in the structure's order.", "The formation energy is relative to bcc K, H₂ molecules, solid I₂ and F₂ molecules.", "Our list of phases has no other structure of this formula, so none was compared.", "The gap of a halide in r²SCAN is typically 25 to 35% too narrow, by our tests.", "With spin–orbit coupling a gap in r²SCAN is usually too narrow, so it needn't be nearer the real one than the gap without."], "values": {"formation_energy_eV_per_atom": -1.887, "energy_above_hull_meV_per_atom": 0, "cohesive_energy_eV_per_atom": 2.9, "band_gap_eV": 5.36, "gap_is_direct": true, "least_direct_gap_eV": 5.36, "density_g_per_cm3": 3.4, "volume_Å3_per_atom": 15.92, "magnetic_order": "none", "formation_energy_with_spin_orbit_eV_per_atom": -1.876, "band_gap_with_spin_orbit_eV": 5.17, "least_direct_gap_with_spin_orbit_eV": 5.17, "dimensions_of_bonding": 3, "is_polar": false, "nearest_neighbours_Å": {"H–F": 1.14, "I–F": 1.86, "K–F": 2.67}, "neighbours": {"K": "8 F at 2.67 Å [KF₈ square antiprism]", "H": "2 F at 1.14 Å (180° apart)", "I": "5 F (1 at 1.86 and 4 at 1.92 Å)", "F1": "1 H at 1.14 Å", "F2": "1 I at 1.86 Å", "F3": "1 I at 1.92 Å and 1 K at 2.67 Å"}, "lowest_mixture_of_other_formulas": [{"formula": "KHIF7", "space_group": "P-1", "share_of_atoms": 0.625, "formation_energy_eV_per_atom": -2.005, "structure_is_by_analogy": true}, {"formula": "IF5", "space_group": "C2/c", "share_of_atoms": 0.375, "formation_energy_eV_per_atom": -1.686, "structure_is_from": "the Materials Project"}], "energy_above_that_mixture_meV_per_atom": -2}, "measured": ["Measured at 113 K: a = 9.706 Å and c = 10.548 Å (European Journal of Solid State and Inorganic Chemistry 29, 635, 1992; COD 4030434). The relaxed volume is 2.6% larger. In the measured cell, the relaxed fractional coordinates put every atom within 0.04 Å of its measured place.", "Measured: volume 15.53 Å³/atom (113 K, diffraction)."], "structure": {"cell": {"a": 9.812, "c": 10.586}, "sites": [["K", "4a", 0, 0, 0.25], ["H", "4b", 0, 0.5, 0.25], ["I", "8h", 0.157, 0.657, 0], ["F", "8g", 0, 0.5, 0.1422], ["F", "8h", 0.2907, 0.7907, 0], ["F", "32m", 0.0834, 0.2215, 0.3749]], "relaxed_in": "r²SCAN", "before_relaxation": {"source": "a measured one from the Crystallography Open Database", "space_group": "I4/mcm", "cell": {"a": 9.706, "c": 10.548}, "sites": [["K", "4a", 0, 0, 0.25], ["H", "4b", 0, 0.5, 0.25], ["I", "8h", 0.1596, 0.6596, 0], ["F", "8g", 0, 0.5, 0.1416], ["F", "8h", 0.293, 0.793, 0], ["F", "32m", 0.0863, 0.2197, 0.3761]]}}, "notes_on_the_results": {"notes": ["The relaxed crystal is itself among the listed phases, one from the Materials Project, and the Materials Project or the COD lists a sample in its space group.", "No moments survive from a start with parallel spins.", "The band gap is direct, at the zone-boundary point k = (0, 0, 1). Here k is in the reciprocal axes of the conventional cell."]}, "run_times": {"relaxation_and_ground_state": ["The learned potential PET-MAD, first guess at the structure, which DFT may not use (32 atoms): 15 s on 4 vCPUs (Intel Xeon).", "Our DFT code, r²SCAN single point, 2 runs (32 atoms): 14 s (16 k-points) and 34 s (3×3×3 k-mesh, spin-polarised) on 4 vCPUs (AMD EPYC).", "Our DFT code, r²SCAN relaxation, 2 runs (32 atoms): 13 s (72 k-points, 2 steps) and 14 s (3×3×3 k-mesh, 10 steps) on 16 vCPUs (AMD EPYC).", "Our DFT code, r²SCAN single point with band energies, 2 runs (32 atoms, 3×3×3 k-mesh): 9 s (bands at 17 k-points) and 18 s (bands at 37 k-points) on 16 vCPUs (AMD EPYC).", "Our DFT code, r²SCAN+SOC single point with band energies, 2 runs (32 atoms, 16 k-points): 23 s (with a search for the band edges over many further k-points) and 26 s (bands at 10 k-points) on 16 vCPUs (AMD EPYC).", "Together these used 32 vCPU-minutes."]}}